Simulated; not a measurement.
{"material": "amorphous Si₀.₆Al₀.₄O₁.₈ on monolayer WSe₂", "family": "amorphous insulators on monolayer channels", "design": {"channel": "WSe2", "host": "Si", "guest": "Al", "share": 0.4, "nitrogen": 0}, "what": "one cell of amorphous Si₀.₆Al₀.₄O₁.₈", "formula": "Al16O72Si24", "method": "Quenched from the melt with the learned potential PET-MAD, which also gave the vibrations, and relaxed with its cell in r²SCAN (our DFT code). The gap with vibrations is from one snapshot, so its difference from the gap at rest is noisy. A gap is at Γ. It passes over one filled level for every 20 anions, and up to as many empty ones that are spread over fewer than ten atoms. The optical permittivity is from r²SCAN in VASP.", "check_against_measurements": {"summary": "This method failed its check, against 20 barriers for holes by photoemission on MoS₂ and WS₂ of one or more layers. A change of insulator was 1.31 eV off (root mean square), where 0.5 was allowed and predicting no change gives 1.28. The values were 1.0 eV off, and the worst, one each of TiO₂ and ZnO, 2.5 eV. Three changes of channel on silica were 0.95 eV off, against 0.57. Six conduction edges by internal photoemission were from 0.4 eV too low to 1.4 eV too high. These figures are from before hydrogen was tethered to the anions in the melt. The channel's gap, which the barrier for electrons subtracts, is unchecked, as are the density, the permittivity and the bonds.", "properties": {}}, "caveats": ["By our own rule, a cell is partly crystallised if its cations' strongest Bragg peak is over half a perfect crystal's. Glassy ones have 0.15 to 0.4 of it, and some lie between.", "The hybrid's gaps of these glasses can miss those of real films by about 2 eV either way. Silica's is 9.9 eV against a measured 8.9 (Afanas'ev and Stesmans, 2000)."], "quench_ps": 13.8, "partly_crystallised": false, "density_g_cm3": 2.305, "optical_permittivity_zz": 2.22, "gap_ev": {"r2scan": 4.303, "hse06": 5.413, "dielectric_dependent_pbe0": 8.225, "dielectric_dependent_pbe0_with_vibrations": 8.105}, "cations": {"Al": {"anions_around": 4.062, "median_bond_angstrom": 1.756}, "Si": {"anions_around": 4.0, "median_bond_angstrom": 1.62}}, "largest_force_left_ev_angstrom": 0.025, "structure_from_learned_potential": {"lattice_angstrom": [[11.758, 0.0, 0.0], [0.0, 11.758, 0.0], [0.0, 0.0, 11.758]], "sites_fractional": [["O", 0.7604, 0.2823, 0.3193], ["Al", 0.2927, 0.5798, 0.9938], ["Al", 0.6971, 0.7495, 0.0167], ["Al", 0.066, 0.4855, 0.0468], ["Si", 0.5558, 0.9227, 0.011], ["O", 0.2011, 0.1623, 0.132], ["O", 0.3192, 0.1589, 0.3468], ["O", 0.5846, 0.0439, 0.9655], ["Si", 0.8278, 0.8047, 0.6665], ["O", 0.2144, 0.5858, 0.3357], ["O", 0.2732, 0.8604, 0.6325], ["Si", 0.1526, 0.3599, 0.6772], ["Al", 0.519, 0.5849, 0.1406], ["O", 0.2047, 0.5291, 0.0977], ["O", 0.3988, 0.0618, 0.1428], ["O", 0.3162, 0.8759, 0.2389], ["O", 0.5315, 0.8441, 0.3027], ["O", 0.4328, 0.6329, 0.9952], ["O", 0.839, 0.4833, 0.3436], ["Al", 0.6639, 0.1619, 0.0077], ["Si", 0.4041, 0.856, 0.3457], ["Si", 0.5914, 0.6853, 0.6752], ["Al", 0.9807, 0.7514, 0.4527], ["Al", 0.6469, 0.8092, 0.2296], ["O", 0.8297, 0.9393, 0.6254], ["O", 0.197, 0.0086, 0.4739], ["Si", 0.932, 0.2313, 0.59], ["O", 0.2162, 0.9343, 0.051], ["O", 0.4039, 0.2984, 0.1427], ["Al", 0.7227, 0.1664, 0.2452], ["O", 0.0551, 0.9269, 0.6255], ["Si", 0.3956, 0.846, 0.6964], ["O", 0.7373, 0.21, 0.8824], ["O", 0.7021, 0.7664, 0.6974], ["O", 0.7944, 0.1194, 0.107], ["O", 0.7507, 0.6243, 0.9544], ["Si", 0.8704, 0.6428, 0.0166], ["O", 0.9533, 0.1101, 0.5217], ["Si", 0.9275, 0.0818, 0.1317], ["O", 0.2199, 0.5715, 0.8735], ["Si", 0.3356, 0.9447, 0.1224], ["O", 0.0706, 0.8988, 0.8817], ["Si", 0.8354, 0.9443, 0.3206], ["Si", 0.5293, 0.3206, 0.0972], ["O", 0.8587, 0.7915, 0.0076], ["O", 0.3614, 0.1322, 0.5681], ["O", 0.8486, 0.1886, 0.6922], ["O", 0.5325, 0.1948, 0.749], ["Si", 0.7886, 0.3737, 0.415], ["Si", 0.1111, 0.2594, 0.1525], ["O", 0.9083, 0.8098, 0.7828], ["O", 0.1292, 0.7081, 0.7262], ["O", 0.4035, 0.9633, 0.4311], ["O", 0.1882, 0.3141, 0.8022], ["O", 0.6148, 0.2157, 0.1491], ["Si", 0.8543, 0.1562, 0.8269], ["O", 0.251, 0.3651, 0.5849], ["O", 0.3973, 0.5223, 0.443], ["O", 0.6744, 0.3942, 0.7279], ["O", 0.3773, 0.7809, 0.8223], ["O", 0.0506, 0.2747, 0.6375], ["O", 0.6809, 0.4017, 0.4943], ["O", 0.8476, 0.0216, 0.8585], ["O", 0.9878, 0.1983, 0.1707], ["O", 0.6253, 0.6882, 0.1405], ["O", 0.8491, 0.6188, 0.152], ["O", 0.3603, 0.7424, 0.4076], ["Al", 0.1653, 0.4885, 0.2456], ["Si", 0.1765, 0.8915, 0.5403], ["Si", 0.3216, 0.0745, 0.4518], ["O", 0.3084, 0.5779, 0.6655], ["O", 0.1025, 0.4889, 0.6995], ["O", 0.9824, 0.5803, 0.9729], ["O", 0.8991, 0.7327, 0.5756], ["O", 0.9289, 0.9854, 0.2285], ["O", 0.5471, 0.6345, 0.7979], ["Al", 0.0561, 0.8257, 0.7497], ["Si", 0.478, 0.7124, 0.8846], ["Si", 0.9384, 0.9807, 0.5539], ["Si", 0.1251, 0.9961, 0.9712], ["O", 0.0188, 0.5006, 0.1964], ["O", 0.0927, 0.3354, 0.0291], ["O", 0.629, 0.5816, 0.5985], ["O", 0.9939, 0.011, 0.0299], ["O", 0.5816, 0.8038, 0.9265], ["O", 0.1646, 0.1067, 0.9084], ["O", 0.8844, 0.3231, 0.5018], ["O", 0.4904, 0.7692, 0.6306], ["O", 0.4304, 0.8786, 0.0433], ["O", 0.1591, 0.3423, 0.2486], ["Al", 0.4446, 0.108, 0.6827], ["Al", 0.359, 0.4668, 0.5744], ["Al", 0.1048, 0.2424, 0.896], ["Si", 0.3478, 0.613, 0.3573], ["O", 0.7761, 0.8251, 0.2958], ["O", 0.5658, 0.4497, 0.1186], ["O", 0.1214, 0.7895, 0.4724], ["O", 0.9607, 0.2183, 0.8828], ["O", 0.6614, 0.887, 0.0964], ["O", 0.9636, 0.6658, 0.3391], ["Al", 0.9136, 0.9024, 0.9142], ["Al", 0.3333, 0.1807, 0.2018], ["O", 0.5657, 0.2879, 0.9646], ["O", 0.4437, 0.9688, 0.726], ["Al", 0.6181, 0.2894, 0.8146], ["Si", 0.1928, 0.5875, 0.7362], ["Si", 0.6161, 0.4414, 0.6115], ["Si", 0.9122, 0.5669, 0.2635], ["O", 0.7445, 0.0457, 0.3308], ["O", 0.4858, 0.408, 0.6194], ["O", 0.9246, 0.9097, 0.4312], ["O", 0.4103, 0.6084, 0.2322]]}, "structure_after_r2scan": {"lattice_angstrom": [[11.891, -0.114, -0.027], [-0.114, 11.715, 0.307], [-0.027, 0.307, 11.684]], "sites_fractional": [["O", 0.7466, 0.291, 0.3168], ["Al", 0.2935, 0.5702, 0.9997], ["Al", 0.6962, 0.7444, 0.027], ["Al", 0.0605, 0.4876, 0.0541], ["Si", 0.5561, 0.916, 0.013], ["O", 0.196, 0.1689, 0.1277], ["O", 0.3302, 0.1564, 0.3308], ["O", 0.5857, 0.04, 0.9662], ["Si", 0.8318, 0.8044, 0.6645], ["O", 0.2158, 0.5705, 0.3442], ["O", 0.2796, 0.8642, 0.6308], ["Si", 0.1482, 0.3698, 0.6811], ["Al", 0.5182, 0.5751, 0.1448], ["O", 0.201, 0.522, 0.1037], ["O", 0.3909, 0.0621, 0.1234], ["O", 0.3085, 0.8741, 0.2341], ["O", 0.5223, 0.8483, 0.2918], ["O", 0.4341, 0.6238, 0.9969], ["O", 0.8343, 0.4907, 0.3462], ["Al", 0.6636, 0.1592, 0.0059], ["Si", 0.3978, 0.8509, 0.3396], ["Si", 0.5932, 0.6888, 0.6733], ["Al", 0.9874, 0.7579, 0.4542], ["Al", 0.6412, 0.8018, 0.2386], ["O", 0.8357, 0.941, 0.6214], ["O", 0.2034, 0.0228, 0.4779], ["Si", 0.9328, 0.2355, 0.5879], ["O", 0.2142, 0.9307, 0.0419], ["O", 0.4045, 0.2982, 0.1234], ["Al", 0.726, 0.1725, 0.2429], ["O", 0.0598, 0.9291, 0.6244], ["Si", 0.401, 0.8472, 0.6938], ["O", 0.7372, 0.2093, 0.8795], ["O", 0.706, 0.7666, 0.6941], ["O", 0.7935, 0.122, 0.1041], ["O", 0.7477, 0.6222, 0.9651], ["Si", 0.8696, 0.6458, 0.0187], ["O", 0.9618, 0.1171, 0.5236], ["Si", 0.9217, 0.072, 0.1284], ["O", 0.2216, 0.5679, 0.8781], ["Si", 0.3326, 0.9411, 0.1128], ["O", 0.0661, 0.9027, 0.8788], ["Si", 0.8293, 0.9409, 0.325], ["Si", 0.5326, 0.3185, 0.0876], ["O", 0.856, 0.7924, 0.005], ["O", 0.3884, 0.1328, 0.5495], ["O", 0.85, 0.1897, 0.6908], ["O", 0.5471, 0.193, 0.7393], ["Si", 0.7791, 0.3772, 0.4136], ["Si", 0.1019, 0.2542, 0.1606], ["O", 0.91, 0.8077, 0.7825], ["O", 0.1373, 0.7149, 0.7323], ["O", 0.3954, 0.9535, 0.4261], ["O", 0.1744, 0.3285, 0.812], ["O", 0.6142, 0.2119, 0.145], ["Si", 0.8518, 0.1567, 0.8271], ["O", 0.2537, 0.3672, 0.5986], ["O", 0.4024, 0.5153, 0.4507], ["O", 0.6848, 0.4009, 0.7247], ["O", 0.3828, 0.777, 0.8211], ["O", 0.0461, 0.2895, 0.6347], ["O", 0.6741, 0.4075, 0.4924], ["O", 0.843, 0.0203, 0.8569], ["O", 0.9858, 0.1795, 0.182], ["O", 0.6237, 0.6796, 0.1536], ["O", 0.8535, 0.6298, 0.1571], ["O", 0.3613, 0.731, 0.4014], ["Al", 0.1602, 0.4799, 0.2536], ["Si", 0.1811, 0.8999, 0.5416], ["Si", 0.3313, 0.0745, 0.4426], ["O", 0.3131, 0.5822, 0.671], ["O", 0.1051, 0.5013, 0.6923], ["O", 0.9792, 0.584, 0.9765], ["O", 0.9044, 0.7357, 0.5768], ["O", 0.9116, 0.9626, 0.2163], ["O", 0.551, 0.6343, 0.7989], ["Al", 0.0567, 0.8252, 0.7522], ["Si", 0.4816, 0.707, 0.885], ["Si", 0.945, 0.9849, 0.5509], ["Si", 0.1204, 0.9971, 0.9676], ["O", 0.0169, 0.5054, 0.205], ["O", 0.0761, 0.3366, 0.0381], ["O", 0.6266, 0.5895, 0.5936], ["O", 0.9926, 0.0097, 0.0282], ["O", 0.5815, 0.7987, 0.9319], ["O", 0.1584, 0.113, 0.906], ["O", 0.8757, 0.322, 0.4967], ["O", 0.4941, 0.7743, 0.6278], ["O", 0.4297, 0.8733, 0.0441], ["O", 0.1433, 0.3335, 0.2593], ["Al", 0.4623, 0.1076, 0.6711], ["Al", 0.3628, 0.4687, 0.5882], ["Al", 0.0959, 0.247, 0.9055], ["Si", 0.3483, 0.601, 0.3589], ["O", 0.7601, 0.8234, 0.3202], ["O", 0.5705, 0.4455, 0.1157], ["O", 0.1263, 0.8012, 0.4712], ["O", 0.9551, 0.217, 0.888], ["O", 0.6615, 0.8795, 0.1002], ["O", 0.9688, 0.6706, 0.345], ["Al", 0.912, 0.902, 0.9094], ["Al", 0.3329, 0.1784, 0.184], ["O", 0.5694, 0.2892, 0.9563], ["O", 0.4513, 0.969, 0.7231], ["Al", 0.6232, 0.2912, 0.8084], ["Si", 0.1975, 0.5926, 0.7391], ["Si", 0.6175, 0.4482, 0.6114], ["Si", 0.9152, 0.5746, 0.2699], ["O", 0.754, 0.0521, 0.3332], ["O", 0.4895, 0.4129, 0.6362], ["O", 0.93, 0.9169, 0.429], ["O", 0.4067, 0.5927, 0.2318]]}, "run_times": ["r²SCAN and HSE06 on the channel in our DFT code, 2 runs (3 to 12 atoms): 24 to 45 s each on 16 vCPUs (AMD EPYC, Intel Xeon).", "melt, quench and vibrations of the glass with PET-MAD, 6 runs (112 atoms): 2,626 to 3,510 s each on 4 vCPUs (AMD EPYC).", "r²SCAN relaxation of the glass in our DFT code, 6 runs (112 atoms): 91 to 248 s each on 16 vCPUs (AMD EPYC, Intel Xeon).", "levels of the glass in our DFT code, once with HSE06 and twice with dielectric-dependent PBE0, 6 runs (112 atoms): 170 to 353 s each on 16 vCPUs (AMD EPYC, Intel Xeon).", "melt and quench of the film with PET-MAD, 16 runs (152 atoms): 1,633 to 2,027 s each on 4 vCPUs (AMD EPYC).", "relaxation of the sheet on the film with PET-MAD and D3, 16 runs (188 atoms): 187 to 802 s each on 4 vCPUs (AMD EPYC, Intel Xeon).", "r²SCAN+rVV10 relaxation of the stack in our DFT code, 16 runs (188 atoms): 64 to 262 s each on 16 vCPUs (AMD EPYC, Intel Xeon)."]}